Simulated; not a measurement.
{"formula": "Eu2RhIr3", "space_group": "R-3m", "property": "magnetic ground state among collinear orders", "method": {"name": "r²SCAN", "program": "dft", "known_error": "On compounds whose moments are Eu's in our tests, it told rightly whether a magnet has a net moment or is an antiferromagnet in 40 of 65, gave a net moment to 25 of the 51 antiferromagnets, and gave moments to all 6 that have no magnetic order. Its competing phases and elements may have used any of our builds. Put on one zero, their energies agreed within 0.13 meV per atom in nine of ten, but about one magnetic run in fifty ended in another state."}, "notes": ["The moments are spins alone, and a site's is that within a sphere whose radius is about 0.4 of its atom's shortest bond.", "The values with spin–orbit coupling rest on a further run, with no atom moved and the spins started along c. All the others leave it out.", "The polarisation is averaged over about 0.1 eV.", "Eu's filled 4f levels lie too high, and can add states of one spin at the Fermi level, so the polarisation may be far too large.", "r²SCAN puts Eu's filled 4f levels too high, which narrows the gap of a compound of divalent Eu or closes it, and its volume can be 5% too small. It also binds trivalent Eu too weakly, by about 0.6 eV for each Eu atom beyond its usual error, in our test against measurement.", "r²SCAN can give a metal moments that are too large, or that the real one lacks, and can choose the wrong order."], "caution": "Some of these results are doubtful; see the notes after them.", "structure": {"cell": {"a": 5.352, "c": 13.321}, "sites": [["Eu", "6c", 0, 0, 0.3755], ["Rh", "3a", 0, 0, 0], ["Ir", "9d", 0.5, 0, 0.5]], "relaxed_in": "r²SCAN", "starting_structure": "a guess, made by putting other elements into another crystal's structure, and relaxing or resizing it with learned potentials"}, "values": {"magnetic_order": "ferromagnetic", "kind_of_order_is_decided_in_this_method": true, "net_moment_μB_per_formula_unit": 12.37, "magnetisation_T": 1.31, "site_moments_μB": {"Eu": 6.69, "Rh": -0.26, "Ir": -0.41}, "spin_polarisation_at_fermi_level_percent": 75, "with_spin_orbit": {"sizes_of_spin_moments_μB": {"Eu": 6.65, "Rh": 0.22, "Ir": 0.35}, "net_spin_moment_μB_per_formula_unit": 12.54}, "without_it_on_the_same_k_points": {"sizes_of_spin_moments_μB": {"Eu": 6.7, "Rh": 0.23, "Ir": 0.41}, "net_spin_moment_μB_per_formula_unit": 12.46}, "list_of_orders": [{"order": "parallel spins", "energy_meV_per_magnetic_atom": 0}, {"order": "spins opposed in all of the Eu–Eu pairs at 3.29 Å and none at 3.32 Å (0.1 μB on Ir)", "energy_meV_per_magnetic_atom": 67}, {"order": "spins opposed in none of the Eu–Eu pairs at 3.29 Å and all at 3.32 Å (no moment on Ir)", "energy_meV_per_magnetic_atom": 69}]}, "ground_state": {"method": "r²SCAN", "program": "dft", "energy_above_hull_meV_per_atom": 0}, "notes_on_the_results": {"notes": ["By their coarse meshes of k-points, the list's energies can be several meV off.", "The opposed moments on Rh and Ir are too small to count in the order's name, and over 0.5 μB they would make it ferrimagnetic.", "This is the lowest state found from ten collinear starts. The list's distances and energies, per Eu, are from rougher runs with fewer k-points, on the structure relaxed from parallel spins. With the full k-points, and relaxed only where that promised a gain, the best other state lies 63 meV per Eu higher. The list leaves out further states, from +73 up."]}}